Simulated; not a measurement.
{"formula": "Ag2Ga2SeS3", "space_group": "C2", "property": "point defect", "of": {"defect": "Ga vacancy"}, "method": {"name": "r²SCAN supercell at one k-point, searched from several starting structures in PBEsol, corrected for its size, and set against HSE06's band edges", "program": "VASP 6.6.1, with our DFT code for the band edges and the permittivity, and pydefect 0.10.1 for the correction", "known_error": "This sort of defect wasn't checked systematically, but donors' levels deeper than 0.1 eV were 0.4 eV from measured ones on average, and anion vacancies' 0.6 eV; formation energies were 0.5 eV off for Schottky and Frenkel pairs, nearly all in halides, and a like calculation of neutral oxygen vacancies was 0.8 eV off."}, "notes": ["Charges from +3 to −3 were calculated, in a supercell of 48 atoms whose images lie 10.6 Å apart. There, at one mean-value k-point, away from Γ, VASP relaxed 53 defect structures with PBEsol, and then, with r²SCAN, the best at each charge that the defect held. A relaxation stops, often at its first step in the second functional, once it is predicted to gain under 4 meV more in the first or 8 meV in the second, and that gain is counted. One that runs out of steps may have up to 50 meV left. The size correction (after Kumagai and Oba) uses a static permittivity of 9.4 to 9.6 by axis.", "The remaining notes are on the crystal's structure and ground state.", "r²SCAN puts Cu's and Ag's filled d levels too high, so such a compound's gap is typically 0.6 to 1.1 eV too narrow, and can close."], "caution": "Some of these results are doubtful; see the notes after them.", "structure": {"cell": {"a": 11.988, "b": 5.763, "c": 5.877, "beta": 118.54}, "sites": [["Ag", "4c", 0.135, 0, 0.871], ["Ga", "4c", 0.126, 0.4825, 0.3803], ["Se", "2a", 0, 0.7101, 0], ["S", "2b", 0, 0.2732, 0.5], ["S", "4c", 0.249, 0.2322, 0.2919]], "relaxed_in": "r²SCAN", "starting_structure": "a calculated one from the Materials Project"}, "values": {"host_band_gap_eV": 2.03, "stable_charges": null, "transition_levels": [{"charges": "+1/0", "above_valence_band_eV": null, "below_conduction_band_eV": null}, {"charges": "0/-1", "above_valence_band_eV": null, "below_conduction_band_eV": null}, {"charges": "-1/-2", "above_valence_band_eV": null, "below_conduction_band_eV": null}, {"charges": "-2/-3", "above_valence_band_eV": null, "below_conduction_band_eV": null}], "formation_energy_with_fermi_level_at_valence_band_top_eV": {"+2": 1.96, "+1": 1.89, "0": null, "-1": null, "-2": null, "-3": 5.91}, "formation_energy_with_fermi_level_in_mid_gap_eV": null, "growth_for_these_energies": {"favours_the_defect": "most", "chemical_potentials_from_elements_at_0_K_eV": {"Ga": -1.9}, "in_equilibrium_with": ["solid AgGaSe₂ from the Materials Project", "solid AgSe₂ (structure by analogy)"]}, "opposite_growth": {"chemical_potentials_from_elements_at_0_K_eV": {"Ga": -0.6}, "in_equilibrium_with": ["elemental Ag", "solid AgGaSe₂ from the Materials Project", "solid GaSe from the Materials Project"], "adds_to_formation_energy_eV": 1.3}, "unpaired_electrons": {"+1": 0, "0": 1, "-1": null, "-2": null, "-3": 0}}, "ground_state": {"method": "r²SCAN", "program": "our DFT code", "energy_above_hull_meV_per_atom": 3, "magnetic_order": "none"}, "notes_on_the_results": {"notes": ["Aligned by the mean electrostatic potential, HSE06's valence-band top lies 0.45 eV below r²SCAN's, and its conduction-band bottom 0.22 eV above r²SCAN's, whose gap is 1.36 eV with the supercell's settings. Unless it is said below, a deep level stays put while those edges move, so its depth changes by that edge's shift.", "At a charge of −3, its 3 nearest S (at first 2.29 Å away) move about 0.1 Å inwards, and its nearest Se (at first 2.40 Å away) moves about 0.25 Å inwards. At a charge of −2, with one unpaired electron and 37% of the atoms' spin on one Se and two S, its 3 nearest S (at first 2.29 Å away) move about 0.1 Å inwards, and its nearest Se (at first 2.40 Å away) moves about 0.25 Å inwards. At a charge of −1, with two unpaired electrons and 42% of the atoms' spin on one Se and three S, its 3 nearest S (at first 2.29 Å away) move about 0.1 Å inwards, and its nearest Se (at first 2.40 Å away) moves about 0.2 Å inwards. At a charge of 0, with one unpaired electron and 60% of the atoms' spin on two S, two Ag and one Se, its 3 nearest S (at first 2.29 Å away) move by 0.1 to 0.4 Å inwards, and its nearest Se (at first 2.40 Å away) moves about 0.55 Å inwards, and one S and one Se have formed a bond of 2.28 Å. At a charge of +1, one Se atom nearby moves 1.9 Å towards the site, and then has 2 S at 2.24 to 2.30 Å.", "At a charge of +3 it or the atoms near it can rearrange, but the best such structure that was found seems to miss being stable by 0.06 eV (which isn't settled) where it comes nearest: one Se atom nearby moves 2.3 Å, into the empty site, and then has 3 S at 2.28 Å.", "These energies put the crystal 3 meV per atom above its competing phases of other formulas, which is within the functional's error, so it is taken as level with them, which narrows the chemical potentials' range or fixes them.", "At a charge of −1 at least one starting structure didn't settle, or rearranged the whole cell, and is left out. At a charge of −1 or above, the vacancy's holes can bond the anions around it in many ways. So further starting structures brought those anions together, or moved one towards the empty site. The most promising new structures, if any, were also relaxed in r²SCAN, and count where it finds them clearly lower. A still lower one isn't ruled out. The spin isn't settled, since with no unpaired electrons the charge of −1 lies only about 0.06 eV higher than with two.", "This method gives each carrier all of its band edge's move from r²SCAN to HSE06, or none of it, though a carrier may really take a part. Carriers that several atoms near the defect share are given none, which may leave the calculated state too low at a charge of +3, +2, 0, −1 and −2. So the energy at a charge of +3, 0, −1 or −2 turns on that, and isn't settled. That leaves the list of stable charges, the formation energy in mid-gap and the levels (+1/0), (0/−1), (−1/−2) and (−2/−3) unsettled.", "With the Fermi level at the conduction-band bottom, Ag on Ga's site and a distant vacancy of Ag together seem to cost less, so there this vacancy may turn into such a pair.", "With the Fermi level near enough to the conduction-band bottom its energy is below zero, so it would form until it had pushed the Fermi level back.", "The size correction reaches 2.3 eV, so the energy at a charge of −3 is less sure. Each charge's spin was chosen at a k-point that splits degenerate levels, and in PBEsol unless another came close there, so a higher one may be the true one. Only the nearest neighbours are listed, so longer bonds may be left out.", "Separate calculations, on this crystal or similar ones, suggest that, at a charge of −1 or −2, the vacancy may have a lower structure than this search found, in which an atom of another element has left its own site for the empty one. So the values that this is estimated to change most aren't given, and others may be off by some tenths of an eV. The other values and notes are for the structures that were found, which may persist behind a barrier that wasn't calculated."]}, "run_times": {"this_property": ["Our DFT code, r²SCAN single point (8 atoms, 60 k-points): 12 s on 4 vCPUs (AMD EPYC).", "Our DFT code, HSE06 single point with band energies (8 atoms, 100 k-points, bands at 3 k-points): 99 s on 16 vCPUs (AMD EPYC).", "Our DFT code, r²SCAN single point with band energies (8 atoms, 5×5×5 k-mesh, bands at 4 k-points): 16 s on 4 vCPUs (AMD EPYC).", "Our DFT code, r²SCAN DFPT Γ-point phonons, permittivity and Born charges with their ground state (8 atoms, 128 k-points, 726-point k-mesh for the density and further k-points of its own for the field's response): 2.3 min on 16 vCPUs (AMD EPYC).", "pydefect, finite-size charge corrections, 62 runs: 2 to 4 s each on 4 vCPUs, summing to 2.4 min.", "Its runs, timed or not, include those on the perfect crystal, and any on an element, but not those behind its hull of competing phases."]}}